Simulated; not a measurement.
{"formula": "AgGaGeO4", "space_group": "I-4", "property": "phonon spectrum", "method": {"name": "harmonic phonons by finite displacements in r²SCAN", "program": "The DFT code for the forces and phonopy 4.13 for the dynamical matrices, with our own scripts for the force constants, their interpolation and the sums", "known_error": "In our tests of r²SCAN on insulators without moments, the highest optical frequency at Γ, without any longitudinal shift, was typically 1.3% from the measured one (91 crystals) and the entropy at 298 K 1.2% (62), with nine in ten within about 6 and 4%, but one soft polar mode was 30% too low. Those tests had phonopy's usual interpolation, and not this one, which hasn't been tested against measurement. It's least sure for the softest sound waves, which it can make too stiff or too soft, and so for the displacements, above all in layers, chains or molecules."}, "notes": ["The force constants are from frozen waves at 4 distinct wavevectors, on a superlattice that is at least 10 Å across.", "The LO–TO splitting is from Born charges and ε∞ found by perturbation theory with r²SCAN.", "The optical frequencies at Γ are without the shift of the longitudinal modes.", "The sums over the modes are given whether or not the crystal survives to each temperature, and leave out anharmonicity and thermal expansion.", "An instability between the calculated wavevectors could be missed, as could a weak one to a uniform strain.", "The Debye temperature is that of a Debye spectrum with the same mean frequency, and can lie far from the usual one, which rests on the sound waves.", "Wavevectors q are in the reciprocal axes of the conventional cell.", "The remaining notes are on the crystal's structure and ground state.", "r²SCAN puts Cu's and Ag's filled d levels too high, so such a compound's gap is typically 0.8 to 1.5 eV too narrow, and can close."], "structure": {"cell": {"a": 5.148, "c": 7.786}, "sites": [["Ag", "2a", 0, 0, 0], ["Ga", "2b", 0, 0, 0.5], ["Ge", "2c", 0, 0.5, 0.25], ["O", "8g", 0.1525, 0.2603, 0.3738]], "relaxed_in": "r²SCAN", "starting_structure": "a calculated one from the Alexandria database"}, "values": {"has_imaginary_modes": false, "highest_frequency_cm-1": 861, "optical_frequencies_at_gamma_cm-1": [68, 90, 90, 183, 183, 262, 276, 276, 277, 289, 434, 498, 501, 501, 764, 790, 790, 847], "highest_longitudinal_frequency_at_gamma_cm-1": 851, "frequencies_at_zone_boundary_cm-1": {"q = (1/2, 0, 1/2)": [34, 56, 72, 92, 100, 145, 172, 188, 228, 239, 283, 296, 302, 430, 496, 506, 554, 772, 789, 833, 856], "q = (0, 0, 1)": [47, 47, 55, 111, 111, 171, 175, 175, 202, 264, 264, 304, 315, 440, 508, 524, 524, 787, 787, 833, 861], "q = (1/2, 1/2, 0)": [47, 59, 73, 89, 117, 130, 166, 197, 237, 253, 254, 300, 301, 447, 472, 519, 549, 773, 778, 840, 857]}, "dispersion_cm-1": {"(ζ, 0, 0)": {"ζ = 0": [0, 0, 0, 68, 90, 96, 183, 187, 262, 276, 277, 289, 294, 434, 498, 501, 561, 764, 790, 846, 851], "ζ = 1/4*": [30, 37, 63, 82, 90, 103, 174, 183, 242, 275, 281, 287, 298, 433, 495, 502, 562, 765, 789, 842, 852], "ζ = 1/2*": [45, 64, 76, 97, 106, 132, 162, 180, 217, 264, 273, 294, 307, 435, 485, 510, 560, 772, 789, 834, 855], "ζ = 3/4*": [50, 61, 69, 98, 122, 146, 164, 187, 217, 255, 262, 305, 312, 439, 489, 519, 546, 781, 788, 833, 857], "ζ = 1": [47, 47, 55, 111, 111, 171, 175, 175, 202, 264, 264, 304, 315, 440, 508, 524, 524, 787, 787, 833, 861]}, "(ζ, ζ, 0)": {"ζ = 0": [0, 0, 0, 68, 90, 96, 183, 187, 262, 276, 277, 289, 294, 434, 498, 501, 561, 764, 790, 846, 851], "ζ = 1/8*": [25, 29, 50, 72, 94, 96, 178, 185, 256, 266, 280, 290, 299, 434, 497, 501, 560, 765, 788, 845, 852], "ζ = 1/4*": [40, 49, 76, 89, 95, 113, 167, 186, 246, 252, 277, 293, 305, 434, 490, 507, 557, 767, 784, 842, 855], "ζ = 3/8*": [45, 64, 70, 92, 108, 132, 162, 193, 238, 245, 268, 297, 305, 441, 479, 514, 552, 771, 780, 840, 857], "ζ = 1/2": [47, 59, 73, 89, 117, 130, 166, 197, 237, 253, 254, 300, 301, 447, 472, 519, 549, 773, 778, 840, 857]}, "(0, 0, ζ)": {"ζ = 0": [0, 0, 0, 74, 90, 90, 183, 183, 276, 276, 277, 285, 354, 434, 499, 501, 501, 790, 790, 844, 846], "ζ = 1/4*": [24, 24, 42, 77, 92, 92, 181, 181, 271, 275, 275, 286, 348, 436, 500, 505, 505, 789, 789, 840, 851], "ζ = 1/2*": [40, 40, 59, 98, 98, 102, 178, 178, 253, 271, 271, 291, 335, 439, 503, 512, 512, 788, 788, 836, 856], "ζ = 3/4*": [46, 46, 57, 107, 107, 143, 175, 175, 226, 267, 267, 298, 322, 440, 507, 521, 521, 787, 787, 834, 860], "ζ = 1": [47, 47, 55, 111, 111, 171, 175, 175, 202, 264, 264, 304, 315, 440, 508, 524, 524, 787, 787, 833, 861]}}, "density_of_states": {"bin_width_cm-1": 50, "percent_of_modes": [5, 14, 9, 9, 7, 11, 6, 0, 5, 5, 7, 3, 0, 0, 0, 10, 5, 5]}, "mean_frequency_cm-1": 355, "mean_frequency_by_element_cm-1": {"Ag": 78, "Ga": 249, "Ge": 294, "O": 466}, "debye_temperature_of_the_mean_frequency_K": 681, "widest_gap_cm-1": 202, "branch_groups": [{"branches": 13, "range_cm-1": [0, 354], "kinetic_energy_percent": {"O": 41, "Ag": 23, "Ga": 19, "Ge": 17}}, {"branches": 1, "range_cm-1": [430, 447], "kinetic_energy_percent": {"O": 86, "Ga": 13}}, {"branches": 3, "range_cm-1": [472, 562], "kinetic_energy_percent": {"O": 75, "Ge": 13, "Ga": 12}}, {"branches": 2, "range_cm-1": [764, 790], "kinetic_energy_percent": {"O": 87, "Ge": 11}}, {"branches": 2, "range_cm-1": [833, 861], "kinetic_energy_percent": {"O": 93}}], "zero_point_energy_meV_per_atom": 66.0, "vibrational_free_energy_meV_per_atom": {"50 K": 65, "100 K": 62, "200 K": 49, "298 K": 28, "600 K": -72, "1000 K": -259}, "vibrational_entropy_J_per_K_mol_atoms": {"50 K": 3.2, "100 K": 8.2, "200 K": 17.0, "298 K": 23.9, "600 K": 38.7, "1000 K": 50.8}, "isochoric_heat_capacity_J_per_K_mol_atoms": {"50 K": 5.1, "100 K": 9.8, "200 K": 15.6, "298 K": 18.9, "600 K": 22.9, "1000 K": 24.1}, "isochoric_specific_heat_at_298_K_J_per_g_K": 0.421, "mean_on_site_force_constant_N_per_m": {"Ag": 53, "Ga": 369, "Ge": 584, "O": 269}, "rms_displacement_along_one_axis_at_298_K_Å": {"Ag": 0.138, "Ga": 0.09, "Ge": 0.089, "O": 0.112}, "rms_displacement_along_one_axis_at_0_K_Å": {"Ag": 0.05, "Ga": 0.04, "Ge": 0.039, "O": 0.061}, "rms_displacement_by_axis_at_298_K_Å": {"Ag": {"c": 0.169, "perpendicular to c": 0.12}, "Ga": {"c": 0.097, "perpendicular to c": 0.086}, "Ge": {"c": 0.091, "perpendicular to c": 0.088}, "O": {"c": 0.124, "perpendicular to c": 0.106}}}, "ground_state": {"method": "r²SCAN", "program": "dft", "energy_above_hull_meV_per_atom": 67, "magnetic_order": "none"}, "notes_on_the_results": {"notes": ["For the interpolation, each force constant, apart from the dipoles' part, which is summed by Ewald's method, is shared among its pair's periodic images, with weights that fall as the seventh power of their distance, and the shares are then adjusted to meet Born and Huang's conditions of rotational invariance and zero stress. That leaves the modes at the superlattice's own wavevectors as they were calculated.", "The zone's boundary is listed only where a wave doubles the cell. The softest mode there has 59% of its kinetic energy on Ag, 15% on Ge, 13% on O and 13% on Ga, and moves the atoms mostly along c. Ag moves furthest.", "The dispersion's lines are in the reciprocal axes of the conventional cell, and run from Γ up to the wave that doubles the primitive cell. A point with * is interpolated, which is least sure for the lowest branches, and can make a real mode imaginary, or an imaginary one real. At ζ = 0 the longitudinal modes have their shift for that direction."]}, "run_times": {"this_property": ["r²SCAN single point, 51 runs: from 12 s (7 atoms, 6×6×6 k-mesh) to 41 s (14 atoms, 108 k-points) on 4 vCPUs (AMD EPYC), summing to 24 min.", "r²SCAN DFPT permittivity and Born charges with their ground state (7 atoms, 144 k-points, further k-points of its own for the field's response): 15 s on 16 vCPUs (AMD EPYC).", "phonopy, phonon spectrum and thermal properties from given force constants (7 atoms): 4 s on 4 vCPUs (AMD EPYC).", "phonopy, phonon spectrum and thermal properties from given force constants (7 atoms): 23 s on 1 vCPU (Intel Xeon).", "phonopy, phonon density of states from given force constants (7 atoms): 11 s on 1 vCPU (Intel Xeon).", "phonopy, phonon dispersion from given force constants (7 atoms): 1 s on 1 vCPU (Intel Xeon).", "Together these used 1.7 vCPU-hours."]}}